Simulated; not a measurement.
{"molecule": "SiF3Br", "what": "The cross section and rate for the ionisation of bromotrifluorosilane by electrons, with its polarisability, in the gas", "formula": "BrF3Si", "about": "Each species is calculated as one molecule in vacuum, in its lowest form found. Molecules are chosen to fill series, and some have never been made.", "series": ["The ions of MF3Br, in the gas", "The ions of SiBrX3, in the gas", "The ions of SiF3X, in the gas", "The ions of SiFₙBr, in the gas", "The ions of SiF₄₋ₙBrₙ, in the gas"], "method": {"structure": "The lowest form found of the neutral, a singlet, from starts that the learned potential OrbMol-v2 proposed. It was relaxed in ωB97X-D3(BJ), in PySCF.", "cross_section": "The binary-encounter-Bethe (BEB) model of Kim and Rudd (Phys. Rev. A 50, 3954), a formula with no fitted constant, on the binding and kinetic energies of Hartree–Fock orbitals from PySCF 2.15.1. Those are in def2-TZVP. The level with the largest share (94%) of the orbital that ωB97X-D3(BJ)'s ion lacks is moved to ωB97M-V's vertical ionisation energy, as is any that lies above that, and the others keep Hartree–Fock's energies, which are often too deep. The rates depend strongly on those levels, so they're rougher than the peak. It's the total over all the ions that a collision gives, but leaves out excitation followed by autoionisation. Orbitals of like energies are listed together. Atoms beyond Ne have that basis uncontracted, and SBKJC core potentials, after Huo and Kim (Chem. Phys. Lett. 319, 576). Ionisation from those cores is left out.", "on_G₀W₀'s_levels": "The same sum, on ωB97X-D3(BJ)'s orbitals in that basis, with their binding energies from PySCF's G₀W₀ (density-fitted, by analytic continuation), and with no level moved. Each estimates a band of the photoelectron spectrum, without spin–orbit coupling, though beyond about 20 eV a real band often breaks up into satellites. Levels that DFT puts deeper than 40 eV only keep DFT's energies, and are marked so. A level's make-up is Löwdin's, in the free atoms' orbitals.", "dipole_and_polarisability": "ωB97M-V without its VV10 term, in PySCF, with all electrons in x2c-TZVPPall and diffuse functions. The polarisability is the electronic part alone, from the dipole in small static fields."}, "checks_against_measurements": ["On 13 measured peak cross sections of main-group molecules (etchants, CO2 and halides of Si, Ga, Ge and Sn), BEB on Hartree–Fock's levels is off by a mean of 1.54 Å² (20.6%), and it misses the limits that were set beforehand (20% in values, 50% in their differences, and 85% of those with the right sign). Its mean signed error is -9.8%, and its largest is 3.71 Å². Its differences between related molecules are 38% off, and 10 of the 11 that are clearly not zero have the right sign. On those 13, BEB on G₀W₀'s levels is off by 22.7%, and misses the limits too. On 7 more (alcohols, oxides of nitrogen and C2H2), which are too few to judge, the two are off by 12.5% and 20.6%, or 16.1% and 19.5% with a rough value for SiMe4.", "The rates, and the cross sections away from the peak, aren't checked.", "On 240 measured photoelectron bands up to 20 eV, of 50 small closed-shell molecules with no metal (matched in order), G₀W₀ is off by a mean of 0.24 eV (1.6%) and at most 1.0 eV, which passes the limit of 3% that was set beforehand. On 58 measured first bands of closed shells, many with heavy atoms, G₀W₀ is off by a mean of 0.15 eV (1.3%) and at most 0.5 eV, which passes the limit of 3% that was set beforehand. Radicals' aren't checked.", "On 16 measured polarisabilities (of hydrides, halides, three metallocenes and OsO4), ωB97M-V is off by a mean of 0.31 Å³ (3.6%), which passes the limit of 6% that was set beforehand, as do its trends. Its mean signed error is -2.2%, and its largest is 0.93 Å³. Its differences between related molecules are 11% off, and 23 of the 23 that are clearly not zero have the right sign."], "doubts": ["Some of these results are doubtful; see the notes after them."], "vertical_ionisation_energy_eV": {"ωB97M-V": 12.03, "PBE0-D3(BJ)": 12.04, "r²SCAN-D4": 11.99, "B2GP-PLYP-D3(BJ)": 12.08, "CCSD(T)": 12.14}, "Hartree–Fock_orbitals_[binding_eV,kinetic_eV,electrons]": [[12.6, 19.6, 4, "moved to the ionisation energy"], [15.1, 29.4, 2], [18.3, 88.6, 2], [18.8, 85.0, 4], [19.5, 81.4, 4], [20.1, 71.4, 2], [20.9, 77.3, 4], [22.8, 68.7, 2], [29.5, 13.7, 2], [44.6, 102.4, 6], [716.6, 1013.4, 6]], "BEB_cross_section_Å²": {"15 eV": 0.647, "20 eV": 1.88, "30 eV": 4.47, "50 eV": 7.04, "70 eV": 7.91, "100 eV": 8.11, "200 eV": 6.96, "500 eV": 4.39, "1000 eV": 2.74}, "its_peak": {"eV": 92, "Å²": 8.12}, "BEB_rate_coefficient_for_Maxwellian_electrons_m³_per_s": {"kT = 2 eV": {"value": 8.4e-17, "with_the_methods'_highest_and_lowest_ionisation_energies": [7.8e-17, 8.6e-17]}, "kT = 3 eV": {"value": 8.8e-16, "with_the_methods'_highest_and_lowest_ionisation_energies": [8.4e-16, 9e-16]}, "kT = 5 eV": {"value": 7.1e-15, "with_the_methods'_highest_and_lowest_ionisation_energies": [6.9e-15, 7.1e-15]}, "kT = 10 eV": {"value": 4.4e-14, "with_the_methods'_highest_and_lowest_ionisation_energies": [4.3e-14, 4.4e-14]}}, "on_G₀W₀'s_levels": {"G₀W₀_levels_[binding_eV,kinetic_eV,electrons,make-up]": [[12.2, 21.6, 4, "93% Br 4p"], [14.4, 38.6, 2, "63% Br 4p, 26% F 2p"], [16.1, 90.7, 2, "100% F 2p"], [16.7, 84.8, 4, "96% F 2p"], [17.3, 81.7, 4, "98% F 2p"], [18.1, 64.3, 2, "74% F 2p"], [18.8, 77.9, 4, "89% F 2p"], [20.7, 67.2, 2, "72% F 2p"], [25.5, 14.0, 2, "82% Br 4s"], [38.3, 105.6, 4, "88% F 2s"], [39.1, 96.6, 2, "81% F 2s"], [674.7, 1012.8, 6, "100% F 1s", "DFT's"]], "BEB_cross_section_Å²": {"15 eV": 0.589, "20 eV": 2.11, "30 eV": 5.06, "50 eV": 7.89, "70 eV": 8.84, "100 eV": 9.03, "200 eV": 7.73, "500 eV": 4.85, "1000 eV": 3.03}, "its_peak": {"eV": 92, "Å²": 9.05}, "BEB_rate_coefficient_for_Maxwellian_electrons_m³_per_s": {"kT = 2 eV": 7.8e-17, "kT = 3 eV": 8.9e-16, "kT = 5 eV": 7.6e-15, "kT = 10 eV": 4.9e-14}, "agreement": "Its first level, at 12.21 eV, is within 1% of ωB97M-V's vertical ionisation energy without its spin–orbit shift. Its peak is 11% above that on Hartree–Fock's levels, and its rate at kT = 3 eV is 1% above theirs."}, "in_ωB97M-V": {"dipole_moment_D": 0.85, "mean_polarisability_Å³": 6.36}, "atoms_in_ωB97X-D3(BJ)_Å": "Si 0.000 0.000 0.000; F 0.176 1.115 1.095; F -0.474 -1.322 0.707; F -1.122 0.459 -1.002; Br 1.859 -0.329 -1.048", "notes_on_the_results": {"doubts": ["ωB97M-V's vertical ionisation energy is 0.43 eV (3%) below the measured value that our check had for this molecule. Either may be at fault."]}, "run_times": ["ωB97X-D3(BJ) relaxations of a neutral species, with its vibrations, and its single points in four functionals and with spin–orbit coupling, and its ions at that structure, its Hartree–Fock orbitals and its dipole in small fields, in PySCF (5 atoms): 208 s on 4 vCPUs (AMD EPYC).", "ωB97X-D3(BJ) single points of a neutral and its cation, with the neutral's Hartree–Fock orbitals and G0W0 levels, in PySCF (5 atoms): 30 s on 4 vCPUs (AMD EPYC)."]}